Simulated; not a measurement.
{"formula": "Co(VO)2(PO4)2·4H2O", "space_group": "P-1", "property": "altermagnetism and spin splitting", "method": {"name": "r²SCAN+U (U = 2.3 eV on Co and 1 eV on V)", "program": "dft", "known_error": "Its classing of a given order agreed with a second analysis for all 137 antiferromagnets in our tests, so it is as sure as the calculated order and structure."}, "notes": ["These values belong to the calculated collinear order, which may well not be the real one, and another order would have others.", "The remaining notes are on the crystal's structure and ground state.", "The crystal's structure is within 0.1 Å of space group I4/m.", "In our tests on oxides, the gap in r²SCAN with a U missed measured ones by 0.5 eV on average, and was about as often too wide as too narrow.", "r²SCAN+U can choose the wrong magnetic order, or give one to a crystal that really has none.", "With a U, an order of the d orbitals can distort a crystal far more than it really does."], "caution": "The crystal's structure or ground state is in some doubt; see the notes after the results.", "values": {"is_altermagnet": false, "largest_spin_moment_within_a_sphere_μB": 2.62}, "structure": {"cell": {"a": 6.252, "b": 6.252, "c": 7.977, "alpha": 112.9, "beta": 112.57, "gamma": 90.01}, "sites": [["Co", "1a", 0, 0, 0], ["V", "2i", 0.2756, 0.2764, 0.5533], ["H", "2i", 0.1179, 0.3042, 0.885], ["H", "2i", 0.2428, 0.4178, 0.1232], ["H", "2i", 0.2983, 0.7601, 0.8815], ["H", "2i", 0.4193, 0.8827, 0.1199], ["P", "2i", 0.2501, 0.7498, 0.5001], ["O", "2i", 0.0137, 0.2968, 0.6372], ["O", "2i", 0.1581, 0.1575, 0.3138], ["O", "2i", 0.1917, 0.2702, 0.002], ["O", "2i", 0.2698, 0.8097, 0.0023], ["O", "2i", 0.2952, 0.6211, 0.6372], ["O", "2i", 0.3387, 0.0147, 0.6367], ["O", "2i", 0.3806, 0.6598, 0.3637]], "relaxed_in": "r²SCAN+U (U = 2.3 eV on Co and 1 eV on V)", "starting_structure": "a measured one from the Crystallography Open Database"}, "ground_state": {"method": "r²SCAN+U", "program": "dft", "energy_above_hull_meV_per_atom": 0, "magnetic_order": "antiferromagnetic", "kind_of_order_is_decided_in_this_method": false}, "notes_on_the_results": {"notes": ["In the calculated order, spins are parallel out to 3.70 Å, and opposed in half of the V–V pairs at 4.48 Å and in half of the Co–V pairs at 5.31 Å. The real crystal's pattern can be another.", "It isn't an altermagnet, since a translation takes one spin's atoms to the other's, which makes the two spins' bands the same at every k-point. None of the orders that were searched is one.", "The remaining notes are on the crystal's structure and ground state.", "The crystal's relaxation began in space group I4/m with 27 atoms in the primitive cell, and didn't keep that symmetry.", "The magnetic order is undecided, since the lowest states are too close to rank with confidence.", "The gap depends on the order: in r²SCAN+U and on the same k-points, another state, with a net moment of 5.0 μB per formula unit, has a gap that is 0.21 eV narrower."]}}